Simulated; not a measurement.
{"formula": "Sm2ThS5", "space_group": "Pnma", "property": "phonon spectrum", "method": {"name": "harmonic phonons by finite displacements in r²SCAN", "program": "Our DFT code for the forces and phonopy 4.13 for the interpolation, with our own scripts for the force constants and sums", "known_error": "In our tests of r²SCAN on insulators without moments, the highest optical frequency at Γ, without any longitudinal shift, was typically 1.3% from the measured one (91 crystals) and the entropy at 298 K 1.2% (62), with nine in ten within about 6 and 4%, but one soft polar mode was 30% too low."}, "notes": ["The force constants are from frozen waves at 8 distinct wavevectors, on a superlattice that is at least 15 Å across.", "The LO–TO splitting is from Born charges and ε∞ found by perturbation theory in our DFT code with r²SCAN.", "The optical frequencies at Γ are without the shift of the longitudinal modes.", "The sums over the modes are given whether or not the crystal survives to each temperature, and leave out anharmonicity and thermal expansion.", "The sums also lack the part of the 4f electrons that are held in the core.", "An instability between the calculated wavevectors could be missed, as could a weak one to a uniform strain.", "The Debye temperature is that of a Debye spectrum with the same mean frequency, and can lie far from the usual one, which rests on the sound waves.", "The dispersion's lines are in the reciprocal axes of the conventional cell, and run from Γ up to the wave that doubles the primitive cell. A point with * is interpolated, which is least sure for the lowest branches, and can make a real mode imaginary. At ζ = 0 the longitudinal modes have their shift for that direction. Only the lowest and the highest modes are listed, and … stands for the rest.", "Wavevectors q are in the reciprocal axes of the conventional cell.", "The vibrations are calculated without spin–orbit coupling, which can shift them with such heavy atoms.", "Our tests of these vibrations against measurement had no crystal with a partly filled 4f shell in the core.", "The remaining notes are on the crystal's structure and ground state.", "Sm is calculated as trivalent, with its 4f electrons held in the core, so their moment and levels are left out. Its PAW file is pslibrary's, regenerated with an added f projector that was set by agreement with VASP.", "Sm's empty 4f level may really lie below the conduction band, and narrow the gap.", "The gap in r²SCAN is typically 20 to 30% too narrow, by our tests.", "The ground state's values with spin–orbit coupling are our DFT code's without it, plus the changes that VASP finds in r²SCAN, since our DFT code can't add it with our PAW files that hold 4f electrons in the core."], "structure": {"cell": {"a": 12.027, "b": 8.163, "c": 7.53}, "sites": [["Sm", "8d", 0.1791, 0.0013, 0.0139], ["Th", "4c", 0.4911, 0.25, 0.0777], ["S", "4c", 0.2179, 0.25, 0.2958], ["S", "4c", 0.3145, 0.25, 0.8246], ["S", "4c", 0.4993, 0.25, 0.4613], ["S", "8d", 0.1034, 0.0435, 0.6603]], "relaxed_in": "r²SCAN", "starting_structure": "a calculated one from the Materials Project"}, "values": {"has_imaginary_modes": false, "highest_frequency_cm-1": 351, "optical_frequencies_at_gamma_cm-1": [55, 56, 57, 60, 62, 64, 68, 69, 70, 75, 77, 79, 80, 85, 85, 86, 88, 90, 91, 98, 98, 100, 107, 114, 114, 120, 121, 123, 123, 125, 133, 138, 144, 150, 150, 152, 153, 156, 163, 165, 166, 166, 167, 168, 174, 175, 179, 185, 188, 188, 190, 191, 192, 206, 209, 210, 213, 215, 217, 225, 232, 235, 236, 236, 237, 237, 240, 240, 244, 245, 250, 260, 263, 267, 274, 274, 276, 282, 285, 285, 288, 292, 294, 297, 300, 304, 310, 310, 322, 327, 335, 339, 346], "highest_longitudinal_frequency_at_gamma_cm-1": 351, "frequencies_at_zone_boundary_cm-1": {"q = (1/2, 0, 0)": [33, 33, 36, 36, 55, 55, 58, 58, 68, 68, 73, 73, 76, 76, 77, 77, 84, 84, 86, 86, 94, 94, 95, 95, 101, 101, 106, 106, 123, 123, 125, 125, 131, 131, 145, 145, 146, 146, 154, 154, 160, 160, 163, 163, 175, 175, 175, 175, 181, 181, 188, 188, 190, 190, 193, 193, 209, 209, 213, 213, 222, 222, 227, 227, 227, 227, 240, 240, 241, 241, 244, 244, 258, 258, 263, 263, 274, 274, 282, 282, 285, 285, 286, 286, 288, 288, 306, 306, 308, 308, 320, 320, 331, 331, 343, 343], "q = (0, 1/2, 0)": [49, 49, 49, 49, 59, 59, 61, 61, 73, 73, 74, 74, 78, 78, 83, 83, 83, 83, 93, 93, 100, 100, 101, 101, 105, 105, 108, 108, 110, 110, 115, 115, 131, 131, 132, 132, 150, 150, 151, 151, 156, 156, 162, 162, 166, 166, 175, 175, 187, 187, 188, 188, 190, 190, 203, 203, 207, 207, 218, 218, 221, 221, 225, 225, 229, 229, 234, 234, 246, 246, 247, 247, 255, 255, 257, 257, 263, 263, 273, 273, 287, 287, 294, 294, 300, 300, 300, 300, 315, 315, 325, 325, 334, 334, 335, 335], "q = (0, 0, 1/2)": [50, 50, 51, 51, 56, 56, 67, 67, 68, 68, 70, 70, 76, 76, 76, 76, 80, 80, 84, 84, 88, 88, 94, 94, 98, 98, 115, 115, 120, 120, 125, 125, 129, 129, 136, 136, 143, 143, 157, 157, 159, 159, 169, 169, 169, 169, 175, 175, 176, 176, 185, 185, 188, 188, 193, 193, 199, 199, 215, 215, 216, 216, 232, 232, 233, 233, 237, 237, 237, 237, 249, 249, 255, 255, 268, 268, 277, 277, 278, 278, 285, 285, 290, 290, 292, 292, 303, 303, 306, 306, 319, 319, 331, 331, 345, 345], "q = (1/2, 1/2, 0)": [50, 50, 50, 50, 56, 56, 56, 56, 76, 76, 76, 76, 81, 81, 81, 81, 89, 89, 89, 89, 97, 97, 97, 97, 105, 105, 105, 105, 115, 115, 115, 115, 130, 130, 130, 130, 150, 150, 150, 150, 164, 164, 164, 164, 170, 170, 170, 170, 188, 188, 188, 188, 195, 195, 195, 195, 211, 211, 211, 211, 224, 224, 224, 224, 232, 232, 232, 232, 245, 245, 245, 245, 258, 258, 258, 258, 269, 269, 269, 269, 290, 290, 290, 290, 300, 300, 300, 300, 320, 320, 320, 320, 335, 335, 335, 335], "q = (1/2, 0, 1/2)": [52, 52, 54, 54, 60, 60, 62, 62, 69, 69, 71, 71, 73, 73, 78, 78, 81, 81, 86, 86, 87, 87, 96, 96, 101, 101, 111, 111, 113, 113, 121, 121, 137, 137, 139, 139, 140, 140, 156, 156, 157, 157, 167, 167, 170, 170, 175, 175, 175, 175, 186, 186, 190, 190, 194, 194, 202, 202, 205, 205, 222, 222, 232, 232, 232, 232, 232, 232, 241, 241, 250, 250, 257, 257, 272, 272, 274, 274, 278, 278, 285, 285, 286, 286, 292, 292, 303, 303, 309, 309, 316, 316, 332, 332, 346, 346], "q = (0, 1/2, 1/2)": [54, 54, 59, 59, 64, 64, 68, 68, 73, 73, 73, 73, 76, 76, 79, 79, 85, 85, 89, 89, 92, 92, 93, 93, 107, 107, 112, 112, 120, 120, 123, 123, 123, 123, 125, 125, 147, 147, 153, 153, 159, 159, 165, 165, 171, 171, 175, 175, 182, 182, 184, 184, 187, 187, 197, 197, 198, 198, 211, 211, 212, 212, 227, 227, 235, 235, 240, 240, 240, 240, 245, 245, 260, 260, 261, 261, 265, 265, 272, 272, 288, 288, 292, 292, 299, 299, 302, 302, 315, 315, 321, 321, 334, 334, 336, 336], "q = (1/2, 1/2, 1/2)": [61, 61, 61, 61, 66, 66, 66, 66, 71, 71, 71, 71, 78, 78, 78, 78, 81, 81, 81, 81, 94, 94, 94, 94, 112, 112, 112, 112, 119, 119, 119, 119, 126, 126, 126, 126, 151, 151, 151, 151, 161, 161, 161, 161, 173, 173, 173, 173, 182, 182, 182, 182, 195, 195, 195, 195, 203, 203, 203, 203, 217, 217, 217, 217, 240, 240, 240, 240, 245, 245, 245, 245, 258, 258, 258, 258, 269, 269, 269, 269, 289, 289, 289, 289, 302, 302, 302, 302, 318, 318, 318, 318, 335, 335, 335, 335]}, "dispersion_cm-1": {"(ζ, 0, 0)": {"ζ = 0": [0, 0, 0, 55, 56, 57, 60, 62, 64, 68, 69, 70, 75, 77, 79, 80, 85, "…", 322, 327, 335, 339, 346], "ζ = 1/4*": [17, 18, 29, 47, 52, 57, 58, 63, 66, 69, 72, 72, 74, 78, 79, "…", 321, 328, 333, 341, 346], "ζ = 1/2": [33, 33, 36, 36, 55, 55, 58, 58, 68, 68, 73, 73, 76, 76, 77, 77, 85, 85, 86, 86, 94, 94, 95, 95, 101, 101, 106, 106, 123, 123, "…", 305, 305, 308, 308, 320, 320, 331, 331, 343, 343]}, "(0, ζ, 0)": {"ζ = 0": [0, 0, 0, 55, 56, 57, 60, 62, 64, 68, 70, 73, 75, 77, 79, 80, 85, "…", 322, 327, 335, 339, 346], "ζ = 1/4*": [25, 26, 49, 58, 59, 59, 60, 61, 68, 69, 70, 72, 73, 77, 79, "…", 323, 327, 332, 338, 344], "ζ = 1/2": [49, 49, 49, 49, 59, 59, 61, 61, 73, 73, 74, 74, 78, 78, 83, 83, 83, 83, 93, 93, 100, 100, 101, 101, 105, 105, 108, 108, 110, 110, "…", 300, 300, 315, 315, 325, 325, 334, 334, 335, 335]}, "(0, 0, ζ)": {"ζ = 0": [0, 0, 0, 55, 56, 57, 60, 62, 64, 68, 69, 71, 75, 77, 79, 80, 85, "…", 322, 335, 336, 339, 351], "ζ = 1/4*": [28, 28, 49, 53, 57, 57, 61, 62, 65, 68, 68, 68, 75, 77, 77, 81, "…", 325, 329, 336, 341, 349], "ζ = 1/2": [50, 50, 51, 51, 56, 56, 67, 67, 68, 68, 70, 70, 76, 76, 76, 76, 80, 80, 84, 84, 88, 88, 94, 94, 98, 98, 115, 115, 120, 120, "…", 303, 303, 306, 306, 319, 319, 331, 331, 345, 345]}}, "density_of_states": {"bin_width_cm-1": 20, "percent_of_modes": [0, 1, 5, 11, 9, 6, 6, 6, 8, 8, 5, 7, 7, 5, 7, 5, 4, 1]}, "mean_frequency_cm-1": 181, "mean_frequency_by_element_cm-1": {"Sm": 100, "Th": 106, "S": 228}, "debye_temperature_of_the_mean_frequency_K": 347, "widest_gap_cm-1": 0, "zero_point_energy_meV_per_atom": 33.6, "vibrational_free_energy_meV_per_atom": {"50 K": 33, "100 K": 29, "200 K": 11, "298 K": -18, "600 K": -150, "1000 K": -383}, "vibrational_entropy_J_per_K_mol_atoms": {"50 K": 3.6, "100 K": 11.1, "200 K": 23.8, "298 K": 32.7, "600 K": 49.5, "1000 K": 62.1}, "isochoric_heat_capacity_J_per_K_mol_atoms": {"50 K": 6.9, "100 K": 14.8, "200 K": 21.3, "298 K": 23.1, "600 K": 24.5, "1000 K": 24.8}, "isochoric_specific_heat_at_298_K_J_per_g_K": 0.267, "mean_on_site_force_constant_N_per_m": {"Sm": 103, "Th": 206, "S": 107}, "rms_displacement_along_one_axis_at_298_K_Å": {"Sm": 0.087, "Th": 0.075, "S": 0.089}, "rms_displacement_along_one_axis_at_0_K_Å": {"Sm": 0.036, "Th": 0.03, "S": 0.051}, "rms_displacement_by_axis_at_298_K_Å": {"Sm": {"a": 0.088, "b": 0.089, "c": 0.085}, "Th": {"a": 0.082, "b": 0.068, "c": 0.075}, "S": {"a": 0.091, "b": 0.09, "c": 0.087}}}, "ground_state": {"method": "r²SCAN", "program": "our DFT code", "energy_above_hull_meV_per_atom": 9, "magnetic_order_without_4f_moments": "none"}, "notes_on_the_results": {"notes": ["The zone's boundary is listed only where a wave doubles the cell. The softest mode there has 50% of its kinetic energy on Sm, 30% on Th and 20% on S, and moves the atoms mostly along b.", "The spectrum has no gap wider than 6 cm⁻¹."]}, "run_times": {"this_property": ["Our DFT code, r²SCAN single point (32 atoms, 32 k-points): 3.5 min on 4 vCPUs (Intel Xeon).", "Our DFT code, r²SCAN single point, 119 runs: from 47 s (32 atoms, 32 k-points) to 4.8 min (64 atoms, 16 k-points) on 16 vCPUs, summing to 4.6 h.", "Our DFT code, r²SCAN DFPT permittivity and Born charges with their ground state (32 atoms, 24 k-points, 144-point k-mesh for the field's response in a reduced basis): 10 min on 16 vCPUs (Intel Xeon).", "phonopy, phonon spectrum and thermal properties from given force constants (32 atoms): 4 s on 4 vCPUs (AMD EPYC).", "phonopy, phonon density of states from given force constants (32 atoms): 2 s on 4 vCPUs (AMD EPYC).", "phonopy, phonon dispersion from given force constants (32 atoms): 1 s on 4 vCPUs (AMD EPYC).", "Together these used 77 vCPU-hours."]}}